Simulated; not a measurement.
{"formula": "Cu2AuAl", "space_group": "I4/mmm", "property": "optical response and colour of a metal", "method": {"name": "r²SCAN", "program": "dft", "known_error": "In our tests on 21 metals, its reflectance near 633 nm missed the measured one by 4 percentage points in the median, but by 19 to 28 in copper, TiN and AuAl₂, and in an earlier test by 38 in VN."}, "notes": ["The spectrum is that of independent particles, without local fields or spin–orbit coupling. The free electrons' damping isn't calculated, but taken as 0.1 eV. The transitions between bands are smeared by 0.1 eV, and their lifetimes, which would smooth peaks and dips, are left out.", "A reflectance is a flat surface's at normal incidence, and the colour is that of its mirror reflection in daylight. They and ε are means over polarisations. The film is free-standing and has that mean ε, and the sunlight is AM1.5G. The sphere is far smaller than the wavelength, and a value for a range is a mean over photon energy.", "r²SCAN puts the filled d bands of Cu and Au too high, so any transitions from them begin too low, in a true metal by some tenths of an eV.", "The lowest plasmon is taken as the first energy at which ε₁ rises through zero with an ε₂ under 2, or under 5 if that zero is sharp. The strongest peak of energy loss can lie far higher. Over 8 eV ε₁ often grazes zero, so the plasmon can be many eV wide, and another zero could have counted. Its energy hasn't been tested against measurement."], "values": {"unscreened_plasma_energy_of_free_electrons_eV": 7.45, "least_unscreened_plasma_energy_over_polarisations_eV": 6.28, "polarisation_of_plasmon_and_onset": "across c", "lowest_plasmon_eV": 17.58, "interband_onset_eV": null, "reflectance_percent": {"450 nm": 56, "550 nm": 58, "633 nm": 72, "650 nm": 73}, "permittivity_at_633_nm": {"ε1": -13, "ε2": 12}, "interband_ε2": {"0.5 eV": 59, "0.75 eV": 31, "1 eV": 13, "1.25 eV": 16, "1.5 eV": 25, "2 eV": 11, "3 eV": 11, "5 eV": 7.5}, "plasmonic_quality_−ε1/ε2_at_633_nm": 1.1, "colour_CIELAB": {"L*": 82, "a*": 6, "b*": 4, "C*": 7}, "sunlight_absorbed_by_an_opaque_piece_percent": 29, "daylight_through_a_10_nm_film_percent": 31, "width_of_hyperbolic_range_eV": 0.0, "absorption_of_a_small_sphere_in_water_um2_per_um3": {"400 to 700 nm": 19, "700 to 1350 nm": 3.5}, "mean_interband_ε2_from_800_to_2500_nm": 26}, "structure": {"cell": {"a": 3.719, "c": 7.865}, "sites": [["Cu", "4d", 0, 0.5, 0.25], ["Au", "2a", 0, 0, 0], ["Al", "2b", 0, 0, 0.5]], "relaxed_in": "r²SCAN", "starting_structure": "a calculated one from the Alexandria database"}, "ground_state": {"method": "r²SCAN", "program": "dft", "energy_above_hull_meV_per_atom": 0, "magnetic_order": "none"}, "notes_on_the_results": {"notes": ["The free electrons' plasma energy is 7.45 eV (8.0 across c and 6.3 along c). The plasmon is given for light polarised across c, where the crystal conducts best. That polarisation's ε₁ first rises through zero at 11.66 eV, but with an ε₂ of 2.2 that is too damped to count as a plasmon. With such a loss a zero counts only if its width is under a fifth of its energy, and this one's width is 7.90 eV. The lowest zero that is sharp, or has little loss, is the plasmon at 17.58 eV.", "Up to 8 eV, the mean ε₂ of the transitions between bands has local peaks of 60 at 0.5 eV, 25 at 1.5 eV and 7.7 at 4.8 eV. For light polarised across c, the ε₂ of the transitions between bands is already over 1 at 0.3 eV, the lowest energy that is looked at, so no onset is given. A clear window, in which it stays under 1 just above the plasmon, is looked for only where the plasmon lies under 5 eV.", "Between 0.5 and 5 eV, a small sphere of it in water absorbs with its most prominent peak at 4.05 eV, where its cross-section for each volume is 69 μm² per μm³ and ε is −1.8 + 5.3i for the polarisation that absorbs most. The sphere's plasmon needs ε₁ near −3.5 and a small ε₂.", "From 1.18 eV to 1.44 eV, ε₁ is negative for one polarisation and positive for another, and that is the widest of several such stretches. But to count as hyperbolic it has to be larger in size than ε₂ in both, and no such range is 0.05 eV wide. Within that stretch it comes nearest at 1.28 eV, where ε is −29 + 15i across c and 7.1 + 29i along c."]}, "run_times": {"this_property": ["r²SCAN single point with independent-particle optics (4 atoms, 1,024 k-points, 18 empty bands, k·p interpolation between the k-points): 2.8 min on 4 vCPUs (AMD EPYC)."]}}